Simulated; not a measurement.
{"step": "SiHCl3* → SiCl3* + H*", "covered_by": "(Cp)*, 6 in the cell, or 4.0 a nm²", "abbreviations": {"Cp": "cyclopentadienyl, C5H5"}, "face": "CoSi₂(111)", "about": "Part of a network of reactions for the thermal atomic layer deposition of CoSi2 on itself. The slab was cut from the crystal at rev-vdW-DF2's lattice (a = 5.349 Å), and is 10.7 Å thick, with its lowest 50% of atoms held and Si outermost. In rev-vdW-DF2 it had the lowest surface energy of 18 endings of 9 low-index faces that aren't polar, each in its smallest cell, at chemical potentials midway between those of the film's equilibria with its two neighbouring solids. In rev-vdW-DF2's tests of this slab with Cl, CO and an adatom, a finer k-mesh than the energies' moved an energy of adsorption by up to 0.02 eV (1.6%), a wider cell (where the site was the same) by 0.01 eV (1.2%), and more held layers by 0.09 eV (7.5%), where the percentages are of those energies' mean size.", "method": "Plane-wave PAW DFT in our DFT code. rev-vdW-DF2 made the structures and vibrations, from starts that learned potentials proposed, and r²SCAN+rVV10, optB88-vdW and RPBE are single points on those structures. optB88-vdW is close kin to rev-vdW-DF2, so their agreement shows little. RPBE has no dispersion, so it binds large fragments too weakly, to the slab and to each other. A star marks what is adsorbed. Energies are electronic, with no zero-point energy unless they say so. PET-MAD ran with D3 dispersion. The slab is Co48Si96, with its lowest 72 atoms held, in a cell of 1.49 nm² by 30 Å, with a dipole correction. Its k-mesh is 2×2 shifted for structures and 3×3 shifted for energies, which are extrapolated from a Gaussian smearing of 0.2 eV. Each energy had a search for lower electronic states. rev-vdW-DF2's also tested for a magnet, and the other methods have spin only where it found one. In a bond or a structure the slab's atoms are marked (s) and the layer's (l), and z is from the slab's highest atom under the layer alone. Atoms count as bonded within 1.22 times the sum of their covalent radii plus 0.1 Å, and hollows of different stacking aren't told apart. Wavenumbers are with the slab held still, so by the reduced mass the stretch of a bond to one of its atoms is too low, by up to about half where that atom is much the lighter. The layer is held still too, so the stretch of a heavy atom's bond to one of its light atoms can be several times too low. The layer's copies are spectators, and whatever the equation names is added to them. Every structure has that same count, which stay whole on the slab but are arranged anew, and its energy is taken against the layer alone, as its own search arranged it, which needn't be the lowest way. What is added can squeeze the spectators into the rest of a small cell, which can cost more than on a wide face at this coverage. Only a metal atom that is added, bare or in a complex, may bond to spectators, and not if one of its ligands is their like. Any other bond to one counts as another species, and so as another step. Whether such a layer would form, or last at a process's temperature, isn't tested here. Each reactant and product is at its lowest found, in a cell of its own with the whole layer. But SiHCl3* was sought by landing the free molecule, so a lower form may lie behind a barrier. A path may pass through such a form, and the values still count from the given one.", "the_layer_alone_in_rev-vdW-DF2": {"copies_by_their_bonds": {"C to 1 Si": 3, "C to 1 Co; C to 1 Si (×2)": 1, "C to 1 Co; C to 1 Co and 1 Si; C to 1 Si": 1, "C to 1 Co and 1 Si (×4); C to 1 Si": 1}}, "search": "The learned potential PET-MAD began 18 scans and 40 guesses with the bonds half made, tried tops in 144 further arrangements of the spectators, and refined the lowest. DFT tried 2 of its lowest paths, and a lower one may exist. Moves between sites, of the spectators too, are taken to be faster than the step.", "known_errors": ["Against 15 barriers of small molecules on Ru, Rh, Ir and NiAl, derived from measurements (three are those of functionals that match molecular beams, one of them RPBE), the mean absolute error was 0.41 eV (46% of the mean size) in rev-vdW-DF2, 0.50 (55%) in r²SCAN+rVV10, 0.35 (39%) in optB88-vdW and 0.16 (18%) in RPBE. On average rev-vdW-DF2 put the 7 from the gas 0.56 eV (77%) too low, the 5 splittings on the surface 0.29 eV (31%) too low and the 3 recombinations 0.28 eV (22%) too high. In rev-vdW-DF2, 29 differences between them of over 0.2 eV (0.87 on average) were 58% off, and 86% had the right sign. So rev-vdW-DF2 missed our pass mark (0.2 eV and 25%, with differences under 50% off and 85% right in sign). RPBE met it. Trends between faces are barely tested. No measured case had a halogen, a precursor or a large ligand, or was on Mo or a silicide.", "That check is of clean faces. Among spectators only two values were checked, water's binding among O on Ru and CO's barrier to burning among O on Rh (with 0.44 of a layer, against the measured 0.5), and the mean absolute error was 0.18 eV (20% of the mean size) in rev-vdW-DF2, 0.33 (37%) in r²SCAN+rVV10, 0.18 (21%) in optB88-vdW and 0.27 (30%) in RPBE. These are too few for a pass.", "A lower arrangement may exist. A fragment that is no step's reactant has seldom had such a start.", "Of 161 random states and tops on covered faces, a search twice as long from another seed found one lower by over 0.1 eV for 29 (18%), by 1.12 eV at most, and only a higher one for 25. It found one for 1 of the 2 that had none.", "In 14 random cases with no spin in the narrower cells, VASP's r²SCAN+rVV10 gave the saddles' heights over their two ends within 0.008 eV of this program's on average (1.0% of their mean size), and 0.04 eV at worst."], "outcome": "The top is a saddle that was converged on DFT's forces, with a negative curvature along its mode. DFT relaxations from its two sides gave the structures before and after it. Those could stop at 0.05 eV/Å, so either may be a shelf and no true minimum.", "top_above_the_reactants_eV": {"covered": {"rev-vdW-DF2": 1.52, "r²SCAN+rVV10": 1.73, "optB88-vdW": 1.52, "RPBE": 2.16, "range": "0.64 eV, 37% of their mean size (0.21 eV without RPBE)"}, "clean": {"rev-vdW-DF2": 0.6, "r²SCAN+rVV10": 0.54, "optB88-vdW": 0.7, "RPBE": 0.72}}, "top_above_the_free_molecule_eV": {"covered": {"rev-vdW-DF2": 1.08, "r²SCAN+rVV10": 1.26, "optB88-vdW": 0.92, "RPBE": 2.43, "range": "1.51 eV, 106% of their mean size (0.34 eV without RPBE)", "signs": "agree"}, "clean": {"rev-vdW-DF2": 0.21, "r²SCAN+rVV10": 0.14, "optB88-vdW": 0.2, "RPBE": 0.95}}, "rates": {"about": "By transition-state theory, at kT/h over the highest in free energy of the top and the two sides, with no tunnelling, diffusion or count of equivalent paths. Where two fragments meet, a constant is per site, and is to be multiplied by both coverages. The adsorbate's atoms vibrate harmonically on a rigid slab, with imaginary modes and those under 50 cm⁻¹ raised to that, which understates the entropy of what is loosely bound. They leave out the layer's own vibrations and the entropy of its arrangements. The products apart have no energy here, so no rise to them is counted.", "°C": [200, 300, 400], "forward": {"rev-vdW-DF2_zero_point_change_to_the_top_eV": -0.16, "rev-vdW-DF2_prefactor_over_the_top_at_300_°C_per_s": "2.6e+12", "log10_rate_constant_per_s": {"rev-vdW-DF2": [-2.2, 0.4, 2.3], "r²SCAN+rVV10": [-4.4, -1.4, 0.7], "optB88-vdW": [-2.2, 0.4, 2.3], "RPBE": [-9.0, -5.2, -2.5], "range": [6.8, 5.6, 4.8], "range_without_RPBE": [2.2, 1.8, 1.6]}}, "from_the_gas": {"about": "Of an ideal gas that is trapped at every collision, and then either leaves or takes this step, on 15 sites a nm². It assumes a free way to where the path begins, which may be a ready hole in the layer, so the real chance may be orders of magnitude lower.", "collisions_per_site_and_s_at_10_Pa": [6900.0, 6300.0, 5800.0], "log10_chance_per_collision_if_the_way_in_is_free": {"rev-vdW-DF2": [-14.1, -12.1, -10.6], "r²SCAN+rVV10": [-16.1, -13.7, -12.0], "optB88-vdW": [-12.4, -10.7, -9.5], "RPBE": [-28.5, -23.9, -20.7], "range": [16.1, 13.2, 11.2], "range_without_RPBE": [3.7, 3.0, 2.5]}}}, "in_rev-vdW-DF2": {"apart": {"SiHCl3*": "it lies clear of the slab", "H*": "H to 1 Co and 1 Si"}, "along_the_path": {"before": {"eV_against_the_top_on_the_structures_mesh": -1.42, "parting_Si2–H3_Å": 1.48, "bonded": "it lies clear of the slab"}, "top": {"eV_against_the_top_on_the_structures_mesh": 0.0, "parting_Si2–H3_Å": 2.15, "bonded": "H to 1 Si"}, "after": {"eV_against_the_top_on_the_structures_mesh": -0.37, "parting_Si2–H3_Å": 3.53, "bonded": "H to 1 Si"}}, "at_the_top": {"bonds_to_the_slab_Å": {"H3–Si(s)": [1.75]}, "own_bonds_Å": {"Cl1–Si2": 2.12, "Si2–Cl4": 2.16, "Si2–Cl5": 2.12}, "bader_charge_e": -0.66, "bader_charges_e": {"Cl1": -0.72, "Si2": 1.79, "H3": -0.29, "Cl4": -0.72, "Cl5": -0.73}, "work_function_eV": {"the_layer_alone": 4.06, "with_it": 4.83}, "wavenumbers_cm-1": "544i 37 49 60 75 102 120 146 181 237 406 436 468 593 835", "to_the_nearest_spectators_Å": ["Cl4–H(l) 2.51", "Cl1–H(l) 2.57", "Cl4–H(l) 2.68"], "structure_Å": "Cl1 0.00 0.00 4.96; Si2 0.88 -1.37 3.59; H3 0.36 -1.83 1.55; Cl4 2.91 -0.95 4.20; Cl5 0.44 -3.25 4.46; Si(s) 0.04 -2.43 -0.06; H(l) 3.56 -2.83 2.66; H(l) -2.54 -0.33 4.88; H(l) 4.18 -1.18 1.85"}}, "notes": ["Some of the clean face's values are from a cell of another width.", "In RPBE the reactant lies above the free molecule at this structure, so barriers and rates from that state mean little there."], "doubts": ["Some of these results are doubtful; see the notes after them."], "notes_on_the_results": {"doubts": ["Past the top one product has yet to bond to the surface. DFT didn't follow the rest of the way, so the barrier may be too low."]}, "run_times": ["a search for a fragment's layers with the learned potential PET-MAD (244 atoms): 6,794 s on 16 vCPUs (AMD EPYC).", "anneals by molecular dynamics, and relaxations with a learned potential, and not DFT (204 atoms): 115 s on one shared H100.", "relaxations with a learned potential, and not DFT (204 atoms): 3 s on one shared H100.", "rev-vdW-DF2 relaxation of a slab in our DFT code, 4 runs (204 atoms): 220 to 486 s each on 16 vCPUs (AMD EPYC).", "rev-vdW-DF2 single point on a slab in our DFT code, with a search for lower electronic states, 2 runs (204 to 209 atoms): 369 to 868 s each on 32 vCPUs (AMD EPYC, Intel Xeon).", "a search for a fragment's poses with the learned potential PET-MAD (149 atoms): 707 s on 16 vCPUs (AMD EPYC).", "a search for a step's saddles with the learned potential PET-MAD, 2 runs (149 to 209 atoms): 3,490 to 9,416 s each on 16 vCPUs (AMD EPYC, Intel Xeon).", "a search for a fragment's poses among spectators with the learned potential PET-MAD (209 atoms): 979 s on 16 vCPUs (AMD EPYC).", "rev-vdW-DF2 search for a saddle and its ends in our DFT code, with the learned potential PET-MAD choosing the steps (209 atoms): 3,691 s on 16 vCPUs (Intel Xeon).", "r²SCAN+rVV10 single point on a slab in our DFT code, with a search for lower electronic states, 2 runs (204 to 209 atoms): 197 to 366 s each on 32 vCPUs (AMD EPYC, Intel Xeon).", "optB88-vdW single point on a slab in our DFT code, with a search for lower electronic states, 2 runs (204 to 209 atoms): 57 to 70 s each on 32 vCPUs (AMD EPYC).", "RPBE single point on a slab in our DFT code, with a search for lower electronic states, 2 runs (204 to 209 atoms): 50 to 59 s each on 32 vCPUs (AMD EPYC).", "rev-vdW-DF2 single point on a slab in our DFT code, with a search for lower electronic states (204 atoms): 80 s on 16 vCPUs (AMD EPYC).", "rev-vdW-DF2 force constants of an adsorbate by finite differences in our DFT code (209 atoms): 1,057 s on 16 vCPUs (AMD EPYC)."]}